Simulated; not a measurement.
{"material": "CoSn₂ on AlGaN₂(10-10)", "family": "contacts to nitride semiconductors", "design": {"semiconductor": "AlGaN2", "face": "(10-10)", "contact": "CoSn2"}, "name": "CoSn₂ on AlGaN₂(10-10)", "semiconductor": "AlGaN2", "semiconductor_face": "(10-10)", "contact": "CoSn2", "contact_structure": "relaxed from COD 1524261", "contact_space_group": "I4/mcm", "spin": "none, so any magnetic order is left out", "terminating_element": null, "segregated_element": null, "method": "Periodic cells of alternating semiconductor and contact, each with two interfaces and its own orientation of the contact, which takes the strain. The learned potential PET-MAD chose each cell's endings and arrangement. Our DFT code then relaxed all but the semiconductor's middle in r²SCAN (PAW, 480 eV). A barrier joins r²SCAN's Fermi level to the bulk's HSE06 band edges through the electrostatic potential in that middle, with spin–orbit coupling in the valence edge. It is the named face's, and the interface energy is the mean of that face's and the opposite one's. The interface energy is against the bulk semiconductor and the strained contact, whose strain energy is the learned potential's, at the chemical potentials given, which are in the middle of any range that is left free, and against the pure element for any added atoms. That with no reservoir has each cell at the potentials that favour it least, of those that the two crystals allow with the difference between the two mixed elements held as given. A relaxation has settled once its forces are under 0.12 eV/Å and the next step promises under 0.03 eV, or once they are under 0.35 eV/Å and two steps have gained under 0.03 eV.", "check_against_measurements": {"summary": "This method failed its comparison with measurements on such contacts. Against published electron barriers of 13 contacts on GaN and AlN, it was 1.16 eV off (root mean square), though studies of n-type and p-type layers differ by more than that among themselves. Within one study, the difference between two contacts was 1.00 eV off, which is worse than the 0.42 eV of predicting none. AlGaN₂, BN, most compounds and interface energies are unchecked. That comparison came before the search was made to favour stoichiometric faces, and a rerun of most of its cases was still worse than predicting none. The calculated gaps of GaN and AlN are 3.15 and 5.61 eV, against a measured 3.43 (Liu et al., MRS Proceedings) and 6.02 (Physical Review B 82, 075208, 2010). So these values are this method's, and aren't known to be a real contact's.", "properties": {}}, "notes": ["this face is nonpolar, but the ordered crystal's two sides differ, so the barrier is one side's, and is rough, as the potential's slope in the semiconductor's middle is followed in a straight line to the face", "every interface is clean and at 0 K; the search lets the outer 3 to 4 Å of each crystal mix, which for a reactive metal can take up most or all of the contact, as that may be only 11 Å thick", "the search is short and can miss the lowest arrangement, and the barriers have no image lowering or band bending", "the k-mesh is shifted to leave out the zone's centre, so states at a band's very edge aren't sampled; a negative barrier means that the Fermi level lies in the band, and its size is rough", "VASP supplied the band edges' small steps from the k-mesh to the true extrema, and the spin–orbit shift", "the two mixed elements' chemical potentials differ as the energies of formation of AlN and GaN do, or as nearly as the contact allows", "in choosing the cells, any more or less N than a stoichiometric face has was priced at whichever end of the semiconductor's range of chemical potentials favours it least", "AlGaN₂ is an ordered crystal, which stands for the alloy with equal parts"], "electron_barrier_eV": 1.98, "hole_barrier_eV": 2.2, "hse06_band_gap_eV": 4.18, "interface_energy_J_per_m2": 1.71, "interface_energy_with_no_reservoir_J_per_m2": 1.71, "values_are": "means over the cells", "cells_without_a_result": 0, "barrier_standard_error_eV": 0.14, "barrier_standard_error_is": "from the 0.27 eV by which such a contact's cells usually scatter", "chemical_potentials_against_the_elements_eV": {"Al": -2.6, "Ga": -0.65, "N": -0.65, "Co": 0.03, "Sn": 0.03}, "cells": [{"contact_face": "(112)", "contact_strains_percent": [5.7, -2.4], "area_angstrom2": 48.1, "formula": "Al27Co13Ga30N57Sn23", "electron_barrier_eV": 2.04, "hole_barrier_eV": 2.14, "interface_energy_J_per_m2": 1.63, "rough_electron_barrier_at_the_opposite_face_eV": 1.77, "k_mesh": [6, 4, 1], "largest_force_eV_per_angstrom": 0.087, "relaxation_settled": true, "thickest_mixed_layer_angstrom": 0.0, "contact_atoms": 36, "contact_atoms_over_3.6_angstrom_from_the_semiconductors": 23, "structure_from_the_learned_potential": {"lattice_angstrom": [[0.0, 5.098, 0.0], [-9.436, 0.0, 0.0], [1.58, -1.42, 40.162]], "species": ["Sn", "Co", "Co", "Sn", "Sn", "Sn", "Sn", "Co", "Co", "Sn", "Sn", "Co", "Ga", "N", "N", "N", "Ga", "Ga", "N", "Al", "Al", "Al", "N", "N", "N", "N", "Ga", "Ga", "Ga", "N", "Al", "Al", "N", "N", "Al", "N", "N", "N", "N", "Ga", "Ga", "Ga", "Al", "N", "Al", "N", "Al", "N", "Ga", "N", "Ga", "N", "Ga", "N", "Al", "N", "Al", "N", "Al", "N", "Ga", "N", "Ga", "N", "Ga", "N", "Al", "N", "Al", "N", "Al", "N", "Ga", "N", "Ga", "N", "Ga", "N", "Al", "N", "Al", "N", "Al", "N", "Ga", "N", "Ga", "N", "Ga", "N", "Al", "N", "Al", "N", "Al", "N", "Ga", "N", "Ga", "N", "Ga", "N", "Al", "Al", "Al", "N", "N", "N", "N", "N", "Ga", "Ga", "N", "Ga", "Al", "Al", "N", "N", "Al", "N", "Ga", "N", "N", "N", "Ga", "Ga", "Sn", "Sn", "Sn", "Co", "Co", "Sn", "Sn", "Co", "Co", "Sn", "Sn", "Sn", "Sn", "Co", "Co", "Sn", "Sn", "Sn", "Sn", "Co", "Co", "Sn", "Sn", "Sn"], "cartesian_positions_angstrom": [[-3.152, 0.299, -17.94], [-5.511, 4.052, -17.328], [-0.785, 4.05, -17.323], [-6.292, 1.471, -17.06], [-9.442, 1.471, -17.059], [-3.15, 2.816, -16.402], [-7.865, 3.834, -15.32], [-5.29, 2.833, -15.112], [-1.013, 2.838, -15.109], [-1.376, 0.181, -14.443], [-4.92, 0.175, -14.441], [-7.861, 1.232, -14.24], [-3.142, 2.534, -13.396], [-3.147, 0.567, -13.214], [-9.282, 0.633, -13.044], [-6.444, 0.633, -13.041], [-6.171, 2.568, -13.04], [-0.117, 2.568, -13.043], [-3.147, 3.186, -11.504], [-3.145, 5.086, -11.416], [-9.397, 5.112, -11.297], [-6.329, 5.113, -11.295], [-6.296, 3.234, -11.289], [-9.432, 3.233, -11.291], [-4.704, 0.572, -10.468], [-1.587, 0.571, -10.47], [-4.68, 2.534, -10.463], [-1.612, 2.534, -10.464], [-7.864, 2.534, -10.394], [-7.864, 0.591, -10.366], [-4.709, 5.103, -8.633], [-1.581, 5.103, -8.634], [-1.588, 3.205, -8.654], [-4.704, 3.206, -8.654], [-7.863, 5.104, -8.574], [-7.864, 3.213, -8.599], [-3.146, 0.58, -7.724], [-6.276, 0.581, -7.712], [-0.016, 0.581, -7.712], [-0.014, 2.545, -7.715], [-6.278, 2.545, -7.715], [-3.146, 2.543, -7.715], [-6.286, 0.009, -5.892], [-6.287, 3.212, -5.906], [-3.145, 0.01, -5.899], [-3.146, 3.212, -5.909], [-9.44, 0.009, -5.892], [-9.44, 3.212, -5.906], [-7.864, 2.55, -4.994], [-7.864, 0.584, -4.994], [-4.718, 2.55, -4.994], [-4.718, 0.584, -4.994], [-1.573, 2.55, -4.994], [-1.573, 0.584, -4.994], [-4.718, 0.012, -3.178], [-4.718, 3.217, -3.178], [-1.573, 0.012, -3.178], [-1.573, 3.217, -3.178], [-7.864, 0.012, -3.178], [-7.864, 3.217, -3.178], [-6.291, 2.55, -2.27], [-6.291, 0.584, -2.27], [-3.145, 2.55, -2.27], [-3.145, 0.584, -2.27], [-9.436, 2.55, -2.27], [-9.436, 0.584, -2.27], [-3.145, 0.012, -0.454], [-3.145, 3.217, -0.454], [-9.436, 0.012, -0.454], [-9.436, 3.217, -0.454], [-6.291, 0.012, -0.454], [-6.291, 3.217, -0.454], [-4.718, 2.55, 0.454], [-4.718, 0.584, 0.454], [-1.573, 2.55, 0.454], [-1.573, 0.584, 0.454], [-7.864, 2.55, 0.454], [-7.864, 0.584, 0.454], [-1.573, 0.012, 2.27], [-1.573, 3.217, 2.27], [-7.864, 0.012, 2.27], [-7.864, 3.217, 2.27], [-4.718, 0.012, 2.27], [-4.718, 3.217, 2.27], [-3.145, 2.55, 3.178], [-3.145, 0.584, 3.178], [-9.436, 2.55, 3.178], [-9.436, 0.584, 3.178], [-6.291, 2.55, 3.178], [-6.291, 0.584, 3.178], [-9.436, 0.012, 4.994], [-9.436, 3.217, 4.994], [-6.291, 0.012, 4.994], [-6.291, 3.217, 4.994], [-3.145, 0.012, 4.994], [-3.145, 3.217, 4.994], [-1.572, 2.549, 5.888], [-1.573, 0.588, 5.89], [-7.856, 2.555, 5.907], [-7.862, 0.59, 5.9], [-4.725, 2.555, 5.907], [-4.721, 0.59, 5.9], [-1.572, 5.106, 7.691], [-4.732, 5.118, 7.709], [-7.849, 5.118, 7.709], [-1.572, 3.212, 7.708], [-4.743, 3.222, 7.739], [-7.838, 3.222, 7.739], [-3.145, 0.588, 8.588], [-9.436, 0.588, 8.589], [-3.16, 2.547, 8.59], [-9.42, 2.547, 8.592], [-6.291, 0.596, 8.636], [-6.29, 2.565, 8.716], [-3.166, 5.101, 10.381], [-9.414, 5.101, 10.381], [-3.139, 3.216, 10.419], [-0.005, 3.215, 10.421], [-6.291, 5.14, 10.455], [-6.29, 3.247, 10.589], [-1.574, 2.439, 11.2], [-1.573, 0.537, 11.251], [-4.7, 0.657, 11.253], [-7.882, 0.657, 11.254], [-4.659, 2.633, 11.512], [-7.92, 2.633, 11.517], [-1.571, 4.429, 13.152], [-4.712, 0.384, 13.413], [-7.856, 0.382, 13.413], [-3.867, 3.005, 13.906], [-8.692, 3.006, 13.913], [-1.563, 1.743, 14.611], [-6.28, 2.956, 14.985], [-3.887, 1.718, 16.168], [-8.699, 1.718, 16.171], [-9.382, 4.275, 16.118], [-3.189, 4.274, 16.116], [-6.287, 0.398, 16.772], [-1.572, 1.625, 17.635], [-8.622, 0.309, 18.397], [-3.944, 0.312, 18.395], [-4.743, 2.864, 18.382], [-7.832, 2.862, 18.383], [-1.569, 4.116, 19.183], [-6.289, 0.219, 19.914], [-3.944, 4.048, 20.672], [-8.633, 4.047, 20.676], [-9.407, 1.476, 20.676], [-3.168, 1.476, 20.674], [-6.288, 2.688, 21.579]]}, "structure_relaxed_in_r2scan": {"lattice_angstrom": [[0.0, 5.098, 0.0], [-9.436, 0.0, 0.0], [1.578, -1.496, 40.071]], "species": ["Sn", "Co", "Co", "Sn", "Sn", "Sn", "Sn", "Co", "Co", "Sn", "Sn", "Co", "Ga", "N", "N", "N", "Ga", "Ga", "N", "Al", "Al", "Al", "N", "N", "N", "N", "Ga", "Ga", "Ga", "N", "Al", "Al", "N", "N", "Al", "N", "N", "N", "N", "Ga", "Ga", "Ga", "Al", "N", "Al", "N", "Al", "N", "Ga", "N", "Ga", "N", "Ga", "N", "Al", "N", "Al", "N", "Al", "N", "Ga", "N", "Ga", "N", "Ga", "N", "Al", "N", "Al", "N", "Al", "N", "Ga", "N", "Ga", "N", "Ga", "N", "Al", "N", "Al", "N", "Al", "N", "Ga", "N", "Ga", "N", "Ga", "N", "Al", "N", "Al", "N", "Al", "N", "Ga", "N", "Ga", "N", "Ga", "N", "Al", "Al", "Al", "N", "N", "N", "N", "N", "Ga", "Ga", "N", "Ga", "Al", "Al", "N", "N", "Al", "N", "Ga", "N", "N", "N", "Ga", "Ga", "Sn", "Sn", "Sn", "Co", "Co", "Sn", "Sn", "Co", "Co", "Sn", "Sn", "Sn", "Sn", "Co", "Co", "Sn", "Sn", "Sn", "Sn", "Co", "Co", "Sn", "Sn", "Sn"], "cartesian_positions_angstrom": [[-3.147, 0.382, -17.918], [-5.521, 4.121, -17.196], [-0.768, 4.12, -17.196], [-6.308, 1.524, -17.022], [-9.422, 1.524, -17.023], [-3.147, 2.873, -16.41], [-7.865, 3.893, -15.314], [-5.25, 2.848, -15.088], [-1.045, 2.848, -15.088], [-1.372, 0.21, -14.458], [-4.921, 0.21, -14.458], [-7.864, 1.254, -14.225], [-3.145, 2.548, -13.425], [-3.146, 0.566, -13.226], [-9.28, 0.639, -13.042], [-6.448, 0.639, -13.041], [-6.177, 2.58, -13.05], [-0.115, 2.58, -13.051], [-3.146, 3.183, -11.498], [-3.146, 5.079, -11.421], [-9.394, 5.107, -11.302], [-6.333, 5.107, -11.301], [-6.296, 3.229, -11.283], [-9.432, 3.229, -11.283], [-4.705, 0.571, -10.468], [-1.586, 0.571, -10.469], [-4.678, 2.531, -10.47], [-1.613, 2.531, -10.47], [-7.864, 2.532, -10.394], [-7.864, 0.591, -10.362], [-4.71, 5.1, -8.64], [-1.582, 5.1, -8.64], [-1.587, 3.202, -8.652], [-4.704, 3.202, -8.652], [-7.864, 5.1, -8.577], [-7.864, 3.209, -8.594], [-3.146, 0.58, -7.723], [-6.275, 0.58, -7.711], [-0.016, 0.58, -7.711], [-0.014, 2.542, -7.718], [-6.277, 2.542, -7.718], [-3.146, 2.541, -7.718], [-6.286, 0.008, -5.896], [-6.287, 3.21, -5.905], [-3.145, 0.008, -5.903], [-3.145, 3.21, -5.908], [-9.442, 0.008, -5.896], [-9.44, 3.21, -5.905], [-7.864, 2.55, -4.994], [-7.864, 0.584, -4.994], [-4.718, 2.55, -4.994], [-4.718, 0.584, -4.994], [-1.573, 2.55, -4.994], [-1.573, 0.584, -4.994], [-4.718, 0.012, -3.178], [-4.718, 3.217, -3.178], [-1.573, 0.012, -3.178], [-1.573, 3.217, -3.178], [-7.864, 0.012, -3.178], [-7.864, 3.217, -3.178], [-6.291, 2.55, -2.27], [-6.291, 0.584, -2.27], [-3.145, 2.55, -2.27], [-3.145, 0.584, -2.27], [-9.436, 2.55, -2.27], [-9.436, 0.584, -2.27], [-3.145, 0.012, -0.454], [-3.145, 3.217, -0.454], [-9.436, 0.012, -0.454], [-9.436, 3.217, -0.454], [-6.291, 0.012, -0.454], [-6.291, 3.217, -0.454], [-4.718, 2.55, 0.454], [-4.718, 0.584, 0.454], [-1.573, 2.55, 0.454], [-1.573, 0.584, 0.454], [-7.864, 2.55, 0.454], [-7.864, 0.584, 0.454], [-1.573, 0.012, 2.27], [-1.573, 3.217, 2.27], [-7.864, 0.012, 2.27], [-7.864, 3.217, 2.27], [-4.718, 0.012, 2.27], [-4.718, 3.217, 2.27], [-3.145, 2.55, 3.178], [-3.145, 0.584, 3.178], [-9.436, 2.55, 3.178], [-9.436, 0.584, 3.178], [-6.291, 2.55, 3.178], [-6.291, 0.584, 3.178], [-9.436, 0.012, 4.994], [-9.436, 3.217, 4.994], [-6.291, 0.012, 4.994], [-6.291, 3.217, 4.994], [-3.145, 0.012, 4.994], [-3.145, 3.217, 4.994], [-1.573, 2.549, 5.894], [-1.573, 0.589, 5.888], [-7.856, 2.554, 5.911], [-7.861, 0.59, 5.898], [-4.726, 2.554, 5.911], [-4.721, 0.59, 5.898], [-1.572, 5.106, 7.694], [-4.732, 5.118, 7.711], [-7.85, 5.118, 7.711], [-1.572, 3.212, 7.71], [-4.743, 3.222, 7.738], [-7.838, 3.222, 7.738], [-3.147, 0.59, 8.584], [-9.434, 0.59, 8.584], [-3.16, 2.547, 8.599], [-9.421, 2.547, 8.599], [-6.291, 0.602, 8.632], [-6.29, 2.566, 8.722], [-3.168, 5.106, 10.384], [-9.412, 5.106, 10.384], [-3.139, 3.218, 10.418], [-0.006, 3.218, 10.419], [-6.29, 5.149, 10.456], [-6.29, 3.258, 10.582], [-1.573, 2.445, 11.227], [-1.572, 0.539, 11.242], [-4.702, 0.668, 11.253], [-7.879, 0.668, 11.253], [-4.66, 2.64, 11.518], [-7.921, 2.64, 11.518], [-1.57, 4.433, 13.16], [-4.707, 0.388, 13.428], [-7.871, 0.388, 13.428], [-3.852, 3.021, 13.896], [-8.722, 3.021, 13.898], [-1.57, 1.761, 14.592], [-6.287, 2.948, 14.874], [-3.872, 1.706, 16.11], [-8.714, 1.706, 16.113], [-9.382, 4.279, 16.109], [-3.194, 4.279, 16.108], [-6.288, 0.4, 16.719], [-1.571, 1.618, 17.617], [-8.602, 0.308, 18.378], [-3.96, 0.308, 18.378], [-4.76, 2.855, 18.332], [-7.814, 2.855, 18.332], [-1.569, 4.111, 19.145], [-6.287, 0.224, 19.882], [-3.973, 4.065, 20.648], [-8.61, 4.065, 20.647], [-9.369, 1.496, 20.654], [-3.205, 1.496, 20.654], [-6.287, 2.676, 21.532]]}}, {"contact_face": "(112)", "contact_strains_percent": [5.7, -2.4], "area_angstrom2": 48.1, "formula": "Al27Co12Ga30N57Sn24", "electron_barrier_eV": 1.89, "hole_barrier_eV": 2.29, "interface_energy_J_per_m2": 1.53, "rough_electron_barrier_at_the_opposite_face_eV": 1.72, "k_mesh": [6, 4, 1], "largest_force_eV_per_angstrom": 0.097, "relaxation_settled": true, "thickest_mixed_layer_angstrom": 0.0, "contact_atoms": 36, "contact_atoms_over_3.6_angstrom_from_the_semiconductors": 24, "structure_from_the_learned_potential": {"lattice_angstrom": [[0.0, 5.098, 0.0], [-9.436, 0.0, 0.0], [1.569, 1.131, 40.496]], "species": ["Sn", "Sn", "Co", "Co", "Sn", "Sn", "Co", "Co", "Sn", "Sn", "Sn", "Ga", "N", "Ga", "Ga", "N", "N", "N", "Al", "N", "N", "Al", "Al", "Ga", "Ga", "N", "N", "Ga", "N", "N", "N", "Al", "Al", "N", "Al", "N", "N", "N", "Ga", "Ga", "Ga", "Al", "N", "Al", "N", "Al", "N", "Ga", "N", "Ga", "N", "Ga", "N", "Al", "N", "Al", "N", "Al", "N", "Ga", "N", "Ga", "N", "Ga", "N", "Al", "N", "Al", "N", "Al", "N", "Ga", "N", "Ga", "N", "Ga", "N", "Al", "N", "Al", "N", "Al", "N", "Ga", "N", "Ga", "N", "Ga", "N", "Al", "N", "Al", "N", "Al", "N", "Ga", "N", "Ga", "N", "Ga", "N", "Al", "Al", "Al", "N", "N", "N", "N", "N", "Ga", "Ga", "N", "Ga", "Al", "Al", "N", "N", "Al", "N", "Ga", "N", "N", "N", "Ga", "Ga", "Sn", "Sn", "Sn", "Co", "Co", "Sn", "Sn", "Sn", "Sn", "Co", "Co", "Sn", "Sn", "Co", "Co", "Sn", "Sn", "Sn", "Sn", "Co", "Co", "Sn", "Sn", "Sn", "Sn"], "cartesian_positions_angstrom": [[-6.234, 4.336, -17.357], [-0.055, 4.337, -17.352], [-0.719, 1.78, -17.488], [-5.566, 1.779, -17.494], [-3.146, 2.917, -16.582], [-7.859, 1.852, -15.958], [-5.234, 2.918, -15.214], [-1.06, 2.919, -15.21], [-4.824, 0.282, -14.513], [-1.469, 0.29, -14.514], [-7.869, 4.728, -14.119], [-3.142, 2.647, -13.438], [-3.146, 0.671, -13.205], [-0.113, 2.548, -13.126], [-6.168, 2.544, -13.125], [-9.407, 0.624, -12.996], [-6.322, 0.621, -12.998], [-3.146, 3.228, -11.52], [-3.145, 5.124, -11.414], [-9.438, 3.211, -11.333], [-6.291, 3.21, -11.334], [-0.009, 5.098, -11.254], [-6.282, 5.096, -11.255], [-4.677, 2.545, -10.476], [-1.615, 2.545, -10.477], [-1.607, 0.584, -10.436], [-4.685, 0.584, -10.437], [-7.864, 2.524, -10.42], [-7.864, 0.571, -10.383], [-1.588, 3.21, -8.66], [-4.704, 3.21, -8.66], [-1.589, 5.107, -8.616], [-4.702, 5.107, -8.616], [-7.864, 3.206, -8.62], [-7.863, 5.099, -8.579], [-0.013, 0.581, -7.713], [-6.278, 0.581, -7.712], [-3.146, 0.585, -7.706], [-0.012, 2.545, -7.723], [-6.279, 2.545, -7.723], [-3.146, 2.546, -7.717], [-6.286, 0.009, -5.893], [-6.288, 3.211, -5.911], [-3.145, 0.01, -5.891], [-3.146, 3.213, -5.908], [-9.439, 0.009, -5.893], [-9.439, 3.211, -5.911], [-7.864, 2.55, -4.994], [-7.864, 0.584, -4.994], [-4.718, 2.55, -4.994], [-4.718, 0.584, -4.994], [-1.573, 2.55, -4.994], [-1.573, 0.584, -4.994], [-4.718, 0.012, -3.178], [-4.718, 3.217, -3.178], [-1.573, 0.012, -3.178], [-1.573, 3.217, -3.178], [-7.864, 0.012, -3.178], [-7.864, 3.217, -3.178], [-6.291, 2.55, -2.27], [-6.291, 0.584, -2.27], [-3.145, 2.55, -2.27], [-3.145, 0.584, -2.27], [-9.436, 2.55, -2.27], [-9.436, 0.584, -2.27], [-3.145, 0.012, -0.454], [-3.145, 3.217, -0.454], [-9.436, 0.012, -0.454], [-9.436, 3.217, -0.454], [-6.291, 0.012, -0.454], [-6.291, 3.217, -0.454], [-4.718, 2.55, 0.454], [-4.718, 0.584, 0.454], [-1.573, 2.55, 0.454], [-1.573, 0.584, 0.454], [-7.864, 2.55, 0.454], [-7.864, 0.584, 0.454], [-1.573, 0.012, 2.27], [-1.573, 3.217, 2.27], [-7.864, 0.012, 2.27], [-7.864, 3.217, 2.27], [-4.718, 0.012, 2.27], [-4.718, 3.217, 2.27], [-3.145, 2.55, 3.178], [-3.145, 0.584, 3.178], [-9.436, 2.55, 3.178], [-9.436, 0.584, 3.178], [-6.291, 2.55, 3.178], [-6.291, 0.584, 3.178], [-9.436, 0.012, 4.994], [-9.436, 3.217, 4.994], [-6.291, 0.012, 4.994], [-6.291, 3.217, 4.994], [-3.145, 0.012, 4.994], [-3.145, 3.217, 4.994], [-1.572, 2.552, 5.889], [-1.573, 0.59, 5.894], [-7.852, 2.552, 5.901], [-7.861, 0.588, 5.902], [-4.73, 2.552, 5.901], [-4.722, 0.588, 5.902], [-1.572, 5.117, 7.696], [-4.738, 5.112, 7.71], [-7.842, 5.112, 7.71], [-1.572, 3.218, 7.722], [-7.819, 3.218, 7.732], [-4.762, 3.218, 7.732], [-3.152, 0.597, 8.587], [-9.43, 0.597, 8.587], [-3.188, 2.555, 8.565], [-9.393, 2.554, 8.566], [-6.291, 0.573, 8.651], [-6.29, 2.54, 8.739], [-3.178, 5.13, 10.39], [-9.402, 5.129, 10.39], [-3.205, 3.256, 10.404], [-9.376, 3.255, 10.405], [-6.29, 5.07, 10.466], [-6.291, 3.176, 10.623], [-1.573, 2.581, 10.937], [-1.572, 0.683, 11.172], [-4.711, 0.576, 11.285], [-7.87, 0.575, 11.285], [-4.662, 2.531, 11.574], [-7.919, 2.532, 11.577], [-1.569, 1.2, 13.314], [-7.868, 5.09, 13.403], [-4.701, 5.089, 13.404], [-3.881, 2.558, 13.986], [-8.684, 2.558, 13.99], [-1.565, 3.817, 14.658], [-6.284, 2.494, 15.006], [-3.233, 1.254, 16.18], [-9.343, 1.254, 16.183], [-8.754, 3.808, 16.313], [-3.812, 3.808, 16.313], [-6.288, 5.087, 16.815], [-1.568, 3.9, 17.725], [-8.611, 0.123, 18.509], [-3.968, 0.12, 18.506], [-7.842, 2.66, 18.471], [-4.736, 2.658, 18.469], [-1.571, 1.41, 19.285], [-6.292, 0.186, 19.965], [-3.916, 1.482, 20.776], [-8.663, 1.482, 20.78], [-3.157, 4.035, 20.787], [-9.426, 4.034, 20.791], [-6.293, 2.794, 21.52], [-1.577, 1.512, 22.352]]}, "structure_relaxed_in_r2scan": {"lattice_angstrom": [[0.0, 5.098, 0.0], [-9.436, 0.0, 0.0], [1.573, 1.216, 40.435]], "species": ["Sn", "Sn", "Co", "Co", "Sn", "Sn", "Co", "Co", "Sn", "Sn", "Sn", "Ga", "N", "Ga", "Ga", "N", "N", "N", "Al", "N", "N", "Al", "Al", "Ga", "Ga", "N", "N", "Ga", "N", "N", "N", "Al", "Al", "N", "Al", "N", "N", "N", "Ga", "Ga", "Ga", "Al", "N", "Al", "N", "Al", "N", "Ga", "N", "Ga", "N", "Ga", "N", "Al", "N", "Al", "N", "Al", "N", "Ga", "N", "Ga", "N", "Ga", "N", "Al", "N", "Al", "N", "Al", "N", "Ga", "N", "Ga", "N", "Ga", "N", "Al", "N", "Al", "N", "Al", "N", "Ga", "N", "Ga", "N", "Ga", "N", "Al", "N", "Al", "N", "Al", "N", "Ga", "N", "Ga", "N", "Ga", "N", "Al", "Al", "Al", "N", "N", "N", "N", "N", "Ga", "Ga", "N", "Ga", "Al", "Al", "N", "N", "Al", "N", "Ga", "N", "N", "N", "Ga", "Ga", "Sn", "Sn", "Sn", "Co", "Co", "Sn", "Sn", "Sn", "Sn", "Co", "Co", "Sn", "Sn", "Co", "Co", "Sn", "Sn", "Sn", "Sn", "Co", "Co", "Sn", "Sn", "Sn", "Sn"], "cartesian_positions_angstrom": [[-6.245, 4.264, -17.299], [-0.044, 4.264, -17.297], [-0.738, 1.686, -17.401], [-5.55, 1.686, -17.404], [-3.146, 2.845, -16.579], [-7.861, 1.841, -15.94], [-5.208, 2.937, -15.189], [-1.084, 2.938, -15.188], [-4.828, 0.31, -14.518], [-1.462, 0.312, -14.519], [-7.864, 4.728, -14.097], [-3.145, 2.669, -13.465], [-3.146, 0.68, -13.218], [-0.094, 2.578, -13.135], [-6.197, 2.577, -13.135], [-9.415, 0.654, -12.993], [-6.312, 0.654, -12.993], [-3.145, 3.235, -11.516], [-3.145, 5.13, -11.422], [-9.44, 3.228, -11.324], [-6.287, 3.228, -11.324], [-0.014, 5.114, -11.257], [-6.277, 5.114, -11.257], [-4.674, 2.557, -10.486], [-1.617, 2.557, -10.486], [-1.61, 0.599, -10.432], [-4.68, 0.599, -10.432], [-7.864, 2.538, -10.427], [-7.864, 0.587, -10.381], [-1.588, 3.216, -8.658], [-4.703, 3.216, -8.658], [-1.591, 5.113, -8.621], [-4.7, 5.113, -8.621], [-7.864, 3.213, -8.617], [-7.864, 5.105, -8.585], [-0.013, 0.585, -7.712], [-6.278, 0.585, -7.712], [-3.145, 0.59, -7.703], [-0.012, 2.548, -7.728], [-6.278, 2.548, -7.728], [-3.145, 2.55, -7.72], [-6.287, 0.009, -5.897], [-6.288, 3.211, -5.911], [-3.145, 0.01, -5.894], [-3.145, 3.214, -5.906], [-9.44, 0.009, -5.897], [-9.439, 3.211, -5.911], [-7.864, 2.55, -4.994], [-7.864, 0.584, -4.994], [-4.718, 2.55, -4.994], [-4.718, 0.584, -4.994], [-1.573, 2.55, -4.994], [-1.573, 0.584, -4.994], [-4.718, 0.012, -3.178], [-4.718, 3.217, -3.178], [-1.573, 0.012, -3.178], [-1.573, 3.217, -3.178], [-7.864, 0.012, -3.178], [-7.864, 3.217, -3.178], [-6.291, 2.55, -2.27], [-6.291, 0.584, -2.27], [-3.145, 2.55, -2.27], [-3.145, 0.584, -2.27], [-9.436, 2.55, -2.27], [-9.436, 0.584, -2.27], [-3.145, 0.012, -0.454], [-3.145, 3.217, -0.454], [-9.436, 0.012, -0.454], [-9.436, 3.217, -0.454], [-6.291, 0.012, -0.454], [-6.291, 3.217, -0.454], [-4.718, 2.55, 0.454], [-4.718, 0.584, 0.454], [-1.573, 2.55, 0.454], [-1.573, 0.584, 0.454], [-7.864, 2.55, 0.454], [-7.864, 0.584, 0.454], [-1.573, 0.012, 2.27], [-1.573, 3.217, 2.27], [-7.864, 0.012, 2.27], [-7.864, 3.217, 2.27], [-4.718, 0.012, 2.27], [-4.718, 3.217, 2.27], [-3.145, 2.55, 3.178], [-3.145, 0.584, 3.178], [-9.436, 2.55, 3.178], [-9.436, 0.584, 3.178], [-6.291, 2.55, 3.178], [-6.291, 0.584, 3.178], [-9.436, 0.012, 4.994], [-9.436, 3.217, 4.994], [-6.291, 0.012, 4.994], [-6.291, 3.217, 4.994], [-3.145, 0.012, 4.994], [-3.145, 3.217, 4.994], [-1.573, 2.552, 5.896], [-1.573, 0.592, 5.889], [-7.852, 2.552, 5.909], [-7.86, 0.589, 5.898], [-4.729, 2.552, 5.909], [-4.721, 0.589, 5.898], [-1.572, 5.12, 7.697], [-4.736, 5.114, 7.71], [-7.844, 5.114, 7.71], [-1.572, 3.222, 7.721], [-7.822, 3.219, 7.735], [-4.759, 3.219, 7.735], [-3.153, 0.603, 8.579], [-9.428, 0.603, 8.579], [-3.182, 2.557, 8.582], [-9.399, 2.557, 8.582], [-6.29, 0.58, 8.638], [-6.29, 2.543, 8.748], [-3.179, 5.138, 10.389], [-9.401, 5.138, 10.389], [-3.201, 3.261, 10.409], [-9.38, 3.261, 10.409], [-6.29, 5.081, 10.458], [-6.29, 3.189, 10.62], [-1.572, 2.594, 10.99], [-1.572, 0.689, 11.159], [-4.716, 0.592, 11.271], [-7.865, 0.592, 11.271], [-4.661, 2.541, 11.583], [-7.92, 2.541, 11.583], [-1.571, 1.172, 13.318], [-7.87, 5.098, 13.409], [-4.709, 5.098, 13.409], [-3.881, 2.557, 13.993], [-8.698, 2.557, 13.993], [-1.571, 3.796, 14.646], [-6.29, 2.504, 14.944], [-3.24, 1.234, 16.172], [-9.338, 1.234, 16.172], [-8.788, 3.805, 16.291], [-3.784, 3.805, 16.293], [-6.289, 5.074, 16.776], [-1.569, 3.889, 17.731], [-8.601, 0.116, 18.506], [-3.984, 0.116, 18.505], [-7.83, 2.657, 18.439], [-4.749, 2.657, 18.438], [-1.571, 1.41, 19.261], [-6.29, 0.181, 19.94], [-3.914, 1.475, 20.76], [-8.663, 1.475, 20.762], [-3.193, 4.024, 20.783], [-9.386, 4.024, 20.785], [-6.289, 2.784, 21.501], [-1.572, 1.503, 22.298]]}}, {"contact_face": "(110)", "contact_strains_percent": [2.7, -3.4], "area_angstrom2": 48.1, "formula": "Al27Co12Ga27N54Sn24", "electron_barrier_eV": 2.14, "hole_barrier_eV": 2.04, "interface_energy_J_per_m2": 1.91, "rough_electron_barrier_at_the_opposite_face_eV": 1.61, "k_mesh": [6, 4, 1], "largest_force_eV_per_angstrom": 0.081, "relaxation_settled": true, "thickest_mixed_layer_angstrom": 0.0, "contact_atoms": 36, "contact_atoms_over_3.6_angstrom_from_the_semiconductors": 29, "structure_from_the_learned_potential": {"lattice_angstrom": [[0.0, 5.098, 0.0], [-9.436, 0.0, 0.0], [-0.708, -1.343, 39.702]], "species": ["Sn", "Sn", "Co", "Co", "Co", "Co", "Sn", "Sn", "Sn", "Sn", "N", "N", "N", "Al", "Al", "Al", "N", "Ga", "Ga", "Ga", "N", "N", "N", "Al", "N", "N", "Al", "Al", "N", "N", "N", "Ga", "Ga", "Ga", "Al", "N", "Al", "N", "Al", "N", "Ga", "N", "Ga", "N", "Ga", "N", "Al", "N", "Al", "N", "Al", "N", "Ga", "N", "Ga", "N", "Ga", "N", "Al", "N", "Al", "N", "Al", "N", "Ga", "N", "Ga", "N", "Ga", "N", "Al", "N", "Al", "N", "Al", "N", "Ga", "N", "Ga", "N", "Ga", "N", "Al", "N", "Al", "N", "Al", "N", "Ga", "N", "Ga", "N", "Ga", "N", "Al", "Al", "Al", "N", "N", "N", "Ga", "N", "N", "N", "Ga", "Ga", "N", "Al", "Al", "Al", "N", "N", "N", "Ga", "Ga", "N", "N", "Ga", "Sn", "Sn", "Sn", "Sn", "Co", "Co", "Co", "Co", "Sn", "Sn", "Sn", "Sn", "Sn", "Sn", "Sn", "Sn", "Co", "Co", "Co", "Co", "Sn", "Sn", "Sn", "Sn", "Sn", "Sn"], "cartesian_positions_angstrom": [[-0.004, 2.964, -15.798], [-4.726, 0.403, -15.725], [-0.019, 0.418, -15.699], [-2.349, 1.734, -15.632], [-7.103, 4.19, -15.599], [-4.729, 2.953, -15.451], [-1.563, 0.354, -13.726], [-7.966, 0.447, -13.689], [-6.39, 2.81, -13.576], [-3.077, 3.009, -13.58], [-6.289, 3.232, -11.431], [-3.156, 3.197, -11.41], [-9.437, 3.227, -11.338], [-3.074, 5.058, -11.239], [-6.363, 5.076, -11.231], [-9.429, 5.035, -11.187], [-4.718, 0.583, -10.537], [-4.727, 2.544, -10.513], [-1.526, 2.552, -10.491], [-7.908, 2.566, -10.489], [-1.572, 0.601, -10.368], [-7.86, 0.614, -10.353], [-4.722, 3.204, -8.694], [-4.718, 5.095, -8.616], [-1.587, 3.207, -8.643], [-7.851, 3.212, -8.639], [-1.572, 5.094, -8.559], [-7.862, 5.099, -8.552], [-3.164, 0.579, -7.722], [-6.271, 0.582, -7.718], [-9.438, 0.584, -7.691], [-0.0, 2.552, -7.726], [-3.149, 2.547, -7.732], [-6.289, 2.549, -7.728], [-6.285, 0.007, -5.888], [-6.287, 3.21, -5.916], [-3.15, 0.006, -5.89], [-3.15, 3.209, -5.919], [-9.436, 0.005, -5.877], [-9.437, 3.211, -5.911], [-7.864, 2.55, -4.994], [-7.864, 0.584, -4.994], [-4.718, 2.55, -4.994], [-4.718, 0.584, -4.994], [-1.573, 2.55, -4.994], [-1.573, 0.584, -4.994], [-4.718, 0.012, -3.178], [-4.718, 3.217, -3.178], [-1.573, 0.012, -3.178], [-1.573, 3.217, -3.178], [-7.864, 0.012, -3.178], [-7.864, 3.217, -3.178], [-6.291, 2.55, -2.27], [-6.291, 0.584, -2.27], [-3.145, 2.55, -2.27], [-3.145, 0.584, -2.27], [-9.436, 2.55, -2.27], [-9.436, 0.584, -2.27], [-3.145, 0.012, -0.454], [-3.145, 3.217, -0.454], [-9.436, 0.012, -0.454], [-9.436, 3.217, -0.454], [-6.291, 0.012, -0.454], [-6.291, 3.217, -0.454], [-4.718, 2.55, 0.454], [-4.718, 0.584, 0.454], [-1.573, 2.55, 0.454], [-1.573, 0.584, 0.454], [-7.864, 2.55, 0.454], [-7.864, 0.584, 0.454], [-1.573, 0.012, 2.27], [-1.573, 3.217, 2.27], [-7.864, 0.012, 2.27], [-7.864, 3.217, 2.27], [-4.718, 0.012, 2.27], [-4.718, 3.217, 2.27], [-3.145, 2.55, 3.178], [-3.145, 0.584, 3.178], [-9.436, 2.55, 3.178], [-9.436, 0.584, 3.178], [-6.291, 2.55, 3.178], [-6.291, 0.584, 3.178], [-9.436, 0.012, 4.994], [-9.436, 3.217, 4.994], [-6.291, 0.012, 4.994], [-6.291, 3.217, 4.994], [-3.145, 0.012, 4.994], [-3.145, 3.217, 4.994], [-1.571, 2.552, 5.902], [-1.575, 0.587, 5.907], [-7.867, 2.551, 5.896], [-7.865, 0.588, 5.905], [-4.715, 2.55, 5.887], [-4.716, 0.589, 5.897], [-4.716, 5.114, 7.702], [-1.569, 5.112, 7.716], [-7.867, 5.118, 7.722], [-4.705, 3.221, 7.707], [-7.877, 3.22, 7.721], [-1.57, 3.216, 7.738], [-6.29, 2.552, 8.572], [-6.274, 0.597, 8.602], [-0.014, 0.582, 8.629], [-3.148, 0.588, 8.632], [-3.144, 2.549, 8.609], [0.001, 2.54, 8.641], [-6.284, 3.252, 10.381], [-3.144, 5.119, 10.432], [-6.325, 5.135, 10.435], [-9.399, 5.115, 10.466], [-3.152, 3.223, 10.478], [-0.002, 3.216, 10.497], [-7.857, 0.62, 11.234], [-4.758, 2.556, 11.248], [-7.833, 2.483, 11.291], [-4.711, 0.641, 11.325], [-1.581, 0.587, 11.334], [-1.564, 2.515, 11.392], [-1.722, 4.505, 13.238], [-4.735, 0.137, 13.481], [-6.488, 2.908, 13.672], [-0.632, 1.777, 14.748], [-2.906, 0.44, 15.319], [-0.616, 4.262, 15.572], [-5.436, 1.54, 15.516], [-7.898, 2.731, 15.691], [-7.614, 0.154, 15.758], [-3.275, 2.984, 15.858], [-1.519, 0.4, 17.634], [-6.215, 2.871, 17.622], [-9.379, 2.886, 17.743], [-4.616, 0.269, 17.568], [-7.766, 0.33, 19.066], [-3.088, 2.89, 18.993], [-7.768, 2.875, 19.853], [-3.093, 0.341, 19.762], [-0.72, 4.172, 19.848], [-5.425, 1.613, 19.863], [-0.729, 1.617, 20.644], [-5.419, 4.161, 20.647], [-8.551, 4.182, 22.037], [-3.901, 1.703, 22.069], [-6.97, 1.535, 22.089], [-2.322, 4.157, 22.012]]}, "structure_relaxed_in_r2scan": {"lattice_angstrom": [[0.0, 5.098, 0.0], [-9.436, 0.0, 0.0], [-0.702, -1.453, 39.757]], "species": ["Sn", "Sn", "Co", "Co", "Co", "Co", "Sn", "Sn", "Sn", "Sn", "N", "N", "N", "Al", "Al", "Al", "N", "Ga", "Ga", "Ga", "N", "N", "N", "Al", "N", "N", "Al", "Al", "N", "N", "N", "Ga", "Ga", "Ga", "Al", "N", "Al", "N", "Al", "N", "Ga", "N", "Ga", "N", "Ga", "N", "Al", "N", "Al", "N", "Al", "N", "Ga", "N", "Ga", "N", "Ga", "N", "Al", "N", "Al", "N", "Al", "N", "Ga", "N", "Ga", "N", "Ga", "N", "Al", "N", "Al", "N", "Al", "N", "Ga", "N", "Ga", "N", "Ga", "N", "Al", "N", "Al", "N", "Al", "N", "Ga", "N", "Ga", "N", "Ga", "N", "Al", "Al", "Al", "N", "N", "N", "Ga", "N", "N", "N", "Ga", "Ga", "N", "Al", "Al", "Al", "N", "N", "N", "Ga", "Ga", "N", "N", "Ga", "Sn", "Sn", "Sn", "Sn", "Co", "Co", "Co", "Co", "Sn", "Sn", "Sn", "Sn", "Sn", "Sn", "Sn", "Sn", "Co", "Co", "Co", "Co", "Sn", "Sn", "Sn", "Sn", "Sn", "Sn"], "cartesian_positions_angstrom": [[-0.0, 3.054, -15.875], [-4.737, 0.496, -15.81], [-0.019, 0.509, -15.719], [-2.377, 1.808, -15.662], [-7.079, 4.302, -15.639], [-4.735, 3.042, -15.486], [-1.594, 0.395, -13.782], [-7.948, 0.523, -13.695], [-6.426, 2.894, -13.639], [-3.108, 3.048, -13.613], [-6.291, 3.238, -11.416], [-3.151, 3.189, -11.402], [-9.436, 3.229, -11.302], [-3.072, 5.05, -11.249], [-6.368, 5.078, -11.234], [-9.414, 5.04, -11.235], [-4.716, 0.581, -10.522], [-4.729, 2.55, -10.523], [-1.53, 2.548, -10.491], [-7.898, 2.568, -10.488], [-1.56, 0.592, -10.373], [-7.864, 0.614, -10.335], [-4.72, 3.201, -8.68], [-4.718, 5.096, -8.632], [-1.587, 3.202, -8.627], [-7.848, 3.21, -8.62], [-1.566, 5.091, -8.576], [-7.865, 5.098, -8.558], [-3.16, 0.578, -7.72], [-6.269, 0.582, -7.71], [-9.439, 0.584, -7.683], [0.0, 2.549, -7.73], [-3.151, 2.544, -7.734], [-6.285, 2.546, -7.729], [-6.284, 0.006, -5.894], [-6.286, 3.209, -5.907], [-3.15, 0.006, -5.899], [-3.15, 3.208, -5.911], [-9.437, 0.005, -5.883], [-9.436, 3.21, -5.902], [-7.864, 2.55, -4.994], [-7.864, 0.584, -4.994], [-4.718, 2.55, -4.994], [-4.718, 0.584, -4.994], [-1.573, 2.55, -4.994], [-1.573, 0.584, -4.994], [-4.718, 0.012, -3.178], [-4.718, 3.217, -3.178], [-1.573, 0.012, -3.178], [-1.573, 3.217, -3.178], [-7.864, 0.012, -3.178], [-7.864, 3.217, -3.178], [-6.291, 2.55, -2.27], [-6.291, 0.584, -2.27], [-3.145, 2.55, -2.27], [-3.145, 0.584, -2.27], [-9.436, 2.55, -2.27], [-9.436, 0.584, -2.27], [-3.145, 0.012, -0.454], [-3.145, 3.217, -0.454], [-9.436, 0.012, -0.454], [-9.436, 3.217, -0.454], [-6.291, 0.012, -0.454], [-6.291, 3.217, -0.454], [-4.718, 2.55, 0.454], [-4.718, 0.584, 0.454], [-1.573, 2.55, 0.454], [-1.573, 0.584, 0.454], [-7.864, 2.55, 0.454], [-7.864, 0.584, 0.454], [-1.573, 0.012, 2.27], [-1.573, 3.217, 2.27], [-7.864, 0.012, 2.27], [-7.864, 3.217, 2.27], [-4.718, 0.012, 2.27], [-4.718, 3.217, 2.27], [-3.145, 2.55, 3.178], [-3.145, 0.584, 3.178], [-9.436, 2.55, 3.178], [-9.436, 0.584, 3.178], [-6.291, 2.55, 3.178], [-6.291, 0.584, 3.178], [-9.436, 0.012, 4.994], [-9.436, 3.217, 4.994], [-6.291, 0.012, 4.994], [-6.291, 3.217, 4.994], [-3.145, 0.012, 4.994], [-3.145, 3.217, 4.994], [-1.57, 2.552, 5.911], [-1.575, 0.589, 5.897], [-7.869, 2.552, 5.906], [-7.865, 0.591, 5.896], [-4.715, 2.55, 5.892], [-4.714, 0.592, 5.885], [-4.713, 5.118, 7.702], [-1.566, 5.116, 7.719], [-7.869, 5.123, 7.726], [-4.704, 3.225, 7.695], [-7.88, 3.225, 7.716], [-1.563, 3.22, 7.731], [-6.291, 2.557, 8.576], [-6.271, 0.606, 8.581], [-0.015, 0.591, 8.621], [-3.143, 0.6, 8.617], [-3.142, 2.559, 8.61], [0.004, 2.548, 8.667], [-6.284, 3.268, 10.365], [-3.133, 5.14, 10.434], [-6.321, 5.15, 10.427], [-9.402, 5.128, 10.48], [-3.146, 3.242, 10.446], [0.001, 3.226, 10.504], [-7.85, 0.64, 11.203], [-4.75, 2.573, 11.223], [-7.824, 2.502, 11.333], [-4.706, 0.663, 11.305], [-1.575, 0.605, 11.354], [-1.576, 2.537, 11.416], [-1.751, 4.455, 13.258], [-4.742, 0.143, 13.481], [-6.485, 2.917, 13.663], [-0.672, 1.72, 14.895], [-2.937, 0.369, 15.352], [-0.563, 4.271, 15.534], [-5.455, 1.518, 15.486], [-7.906, 2.708, 15.69], [-7.585, 0.122, 15.722], [-3.344, 2.946, 15.846], [-1.539, 0.354, 17.63], [-6.225, 2.844, 17.62], [-9.381, 2.887, 17.75], [-4.639, 0.253, 17.551], [-7.776, 0.315, 19.146], [-3.09, 2.862, 19.005], [-7.773, 2.862, 19.865], [-3.114, 0.314, 19.78], [-0.734, 4.17, 19.859], [-5.436, 1.592, 19.882], [-0.75, 1.613, 20.65], [-5.409, 4.133, 20.658], [-8.56, 4.161, 22.057], [-3.905, 1.665, 22.102], [-6.972, 1.525, 22.12], [-2.315, 4.126, 22.04]]}}, {"contact_face": "(100)", "contact_strains_percent": [0.2, -6.6], "area_angstrom2": 64.1, "formula": "Al36Co18Ga36N72Sn36", "electron_barrier_eV": 1.85, "hole_barrier_eV": 2.33, "interface_energy_J_per_m2": 1.77, "rough_electron_barrier_at_the_opposite_face_eV": 1.53, "k_mesh": [4, 4, 1], "largest_force_eV_per_angstrom": 0.07, "relaxation_settled": true, "thickest_mixed_layer_angstrom": 0.0, "contact_atoms": 54, "contact_atoms_over_3.6_angstrom_from_the_semiconductors": 40, "structure_from_the_learned_potential": {"lattice_angstrom": [[3.145, 5.098, 0.0], [-9.436, 5.098, 0.0], [-6.273, 0.031, 39.863]], "species": ["Sn", "Sn", "Sn", "Sn", "Co", "Co", "Co", "Co", "Sn", "Sn", "Sn", "Co", "Sn", "Sn", "Sn", "N", "N", "Al", "Al", "N", "N", "Al", "Al", "N", "Ga", "N", "Ga", "Ga", "N", "N", "Ga", "N", "Al", "N", "N", "Al", "Al", "N", "Al", "N", "N", "N", "N", "Ga", "Ga", "Ga", "Ga", "Al", "N", "Al", "N", "Al", "N", "Al", "N", "Ga", "N", "Ga", "N", "Ga", "N", "Ga", "N", "Al", "N", "Al", "N", "Al", "N", "Al", "N", "Ga", "N", "Ga", "N", "Ga", "N", "Ga", "N", "Al", "N", "Al", "N", "Al", "N", "Al", "N", "Ga", "N", "Ga", "N", "Ga", "N", "Ga", "N", "Al", "N", "Al", "N", "Al", "N", "Al", "N", "Ga", "N", "Ga", "N", "Ga", "N", "Ga", "N", "Al", "N", "Al", "N", "Al", "N", "Al", "N", "Ga", "N", "Ga", "N", "Ga", "N", "Ga", "N", "Al", "Al", "Al", "Al", "N", "N", "N", "N", "N", "N", "N", "Ga", "Ga", "N", "Ga", "Ga", "Al", "Al", "Al", "N", "N", "Al", "N", "N", "N", "N", "Ga", "N", "N", "Ga", "Ga", "Ga", "Sn", "Sn", "Sn", "Sn", "Co", "Sn", "Sn", "Co", "Co", "Co", "Co", "Sn", "Sn", "Sn", "Sn", "Sn", "Sn", "Sn", "Sn", "Co", "Co", "Co", "Co", "Sn", "Sn", "Sn", "Sn", "Sn", "Sn", "Sn", "Sn", "Co", "Co", "Co", "Co", "Sn", "Sn", "Sn", "Sn"], "cartesian_positions_angstrom": [[-2.476, 3.513, -16.306], [-7.313, 5.928, -16.228], [-3.85, 6.32, -16.234], [0.885, 3.796, -15.904], [-6.308, 9.93, -15.221], [0.808, 6.292, -15.243], [-1.595, 7.49, -15.21], [-4.078, 8.631, -15.189], [-5.159, 4.793, -14.143], [-1.121, 5.216, -13.92], [-0.08, 1.91, -13.701], [-7.447, 5.637, -13.697], [-6.253, 7.928, -13.574], [-2.954, 2.872, -13.394], [-3.274, 7.214, -13.211], [-0.004, 3.139, -11.413], [-6.266, 8.36, -11.403], [-6.351, 5.092, -11.386], [-9.359, 5.113, -11.304], [-3.131, 8.299, -11.326], [-3.137, 3.232, -11.318], [-0.034, 4.98, -11.262], [-3.17, 5.11, -11.219], [1.568, 5.661, -10.518], [-7.85, 7.654, -10.509], [-4.773, 5.689, -10.441], [-1.539, 2.52, -10.458], [-4.738, 7.654, -10.44], [-1.568, 5.678, -10.399], [-7.845, 5.7, -10.392], [-1.573, 7.641, -10.42], [1.579, 3.211, -8.67], [1.579, 5.093, -8.624], [-1.572, 3.193, -8.646], [-4.722, 8.307, -8.632], [-4.74, 5.105, -8.598], [-7.857, 5.102, -8.585], [-4.714, 3.212, -8.624], [-1.573, 5.084, -8.575], [-0.006, 0.582, -7.728], [0.009, 5.672, -7.726], [-3.153, 5.676, -7.721], [-6.295, 5.684, -7.701], [0.013, 2.546, -7.729], [-6.299, 7.648, -7.718], [-3.149, 7.643, -7.711], [-3.142, 2.54, -7.711], [-3.148, 5.104, -5.888], [-3.144, 3.211, -5.91], [0.005, 5.102, -5.891], [0.001, 3.209, -5.918], [-6.29, 5.105, -5.884], [-3.146, 8.308, -5.908], [-0.002, 0.01, -5.893], [-6.293, 8.312, -5.911], [-4.718, 2.55, -4.994], [-1.573, 5.681, -4.994], [-1.573, 2.55, -4.994], [1.573, 5.681, -4.994], [-4.718, 7.647, -4.994], [-4.718, 5.681, -4.994], [1.573, 2.55, -4.994], [-7.864, 5.681, -4.994], [-1.573, 5.109, -3.178], [-1.573, 3.217, -3.178], [1.573, 5.109, -3.178], [1.573, 3.217, -3.178], [-4.718, 5.109, -3.178], [-4.718, 3.217, -3.178], [-7.864, 5.109, -3.178], [-4.718, 8.314, -3.178], [-3.145, 2.55, -2.27], [0.0, 5.681, -2.27], [0.0, 2.55, -2.27], [0.0, 0.584, -2.27], [-3.145, 7.647, -2.27], [-3.145, 5.681, -2.27], [-6.291, 7.647, -2.27], [-6.291, 5.681, -2.27], [0.0, 5.109, -0.454], [0.0, 3.217, -0.454], [0.0, 0.012, -0.454], [-6.291, 8.314, -0.454], [-3.145, 5.109, -0.454], [-3.145, 3.217, -0.454], [-6.291, 5.109, -0.454], [-3.145, 8.314, -0.454], [-1.573, 2.55, 0.454], [1.573, 5.681, 0.454], [1.573, 2.55, 0.454], [-7.864, 5.681, 0.454], [-4.718, 2.55, 0.454], [-1.573, 5.681, 0.454], [-4.718, 7.647, 0.454], [-4.718, 5.681, 0.454], [1.573, 5.109, 2.27], [1.573, 3.217, 2.27], [-7.864, 5.109, 2.27], [-4.718, 8.314, 2.27], [-1.573, 5.109, 2.27], [-1.573, 3.217, 2.27], [-4.718, 5.109, 2.27], [-4.718, 3.217, 2.27], [0.0, 2.55, 3.178], [0.0, 0.584, 3.178], [-6.291, 7.647, 3.178], [-6.291, 5.681, 3.178], [-3.145, 2.55, 3.178], [0.0, 5.681, 3.178], [-3.145, 7.647, 3.178], [-3.145, 5.681, 3.178], [0.0, 0.012, 4.994], [-6.291, 8.314, 4.994], [-6.291, 5.109, 4.994], [-3.145, 8.314, 4.994], [0.0, 5.109, 4.994], [0.0, 3.217, 4.994], [-3.145, 5.109, 4.994], [-3.145, 3.217, 4.994], [1.571, 2.551, 5.895], [-7.862, 5.685, 5.902], [-4.714, 7.648, 5.897], [-4.717, 5.684, 5.91], [-1.573, 2.551, 5.888], [1.572, 5.685, 5.899], [-4.72, 2.556, 5.901], [-1.575, 5.69, 5.902], [-7.858, 5.107, 7.7], [1.57, 5.109, 7.699], [-1.578, 5.117, 7.704], [-4.707, 5.11, 7.718], [-1.578, 3.224, 7.707], [1.567, 3.213, 7.73], [-4.708, 8.309, 7.734], [-4.725, 3.217, 7.739], [0.005, 0.593, 8.595], [-0.004, 5.688, 8.604], [-6.288, 5.669, 8.623], [-6.288, 7.632, 8.598], [-3.138, 2.552, 8.606], [-3.139, 5.69, 8.641], [-0.023, 2.556, 8.614], [-3.142, 7.643, 8.65], [-6.288, 10.209, 10.379], [-0.016, 5.126, 10.402], [-6.26, 5.088, 10.425], [-3.12, 3.243, 10.42], [-6.278, 8.318, 10.43], [-3.131, 5.125, 10.466], [-0.062, 3.231, 10.458], [-3.158, 8.299, 10.555], [-7.855, 5.738, 11.239], [1.586, 5.699, 11.234], [1.543, 2.597, 11.273], [-1.548, 5.764, 11.32], [-4.72, 5.639, 11.326], [-4.64, 2.585, 11.363], [-4.753, 7.551, 11.372], [-1.624, 2.569, 11.465], [1.455, 4.708, 13.167], [-7.68, 5.382, 13.322], [-1.522, 5.412, 13.52], [-4.791, 4.512, 13.631], [-2.719, 3.116, 13.667], [-5.857, 7.751, 13.939], [-0.414, 2.272, 14.136], [0.652, 6.108, 15.161], [-6.298, 10.066, 15.159], [-1.576, 7.416, 15.169], [-3.901, 8.859, 15.223], [-3.807, 6.374, 15.881], [-2.581, 3.409, 16.192], [0.886, 3.81, 16.214], [-7.184, 6.084, 16.264], [-5.384, 3.871, 17.215], [-0.702, 1.281, 17.255], [-5.608, 8.56, 17.238], [-1.016, 5.95, 17.206], [-7.901, 7.501, 18.321], [-3.212, 4.918, 18.259], [-5.522, 6.224, 18.354], [-0.87, 3.62, 18.341], [1.371, 4.729, 19.387], [-3.311, 7.281, 19.34], [-7.75, 5.155, 19.399], [-3.097, 2.557, 19.375], [-6.177, 7.701, 20.436], [-1.525, 5.103, 20.454], [-0.201, 2.184, 20.447], [-4.881, 4.734, 20.489], [0.704, 6.168, 21.485], [-3.945, 8.775, 21.475], [-6.33, 10.051, 21.501], [-1.64, 7.464, 21.559], [-2.587, 3.394, 22.621], [-7.177, 6.01, 22.603], [0.872, 3.833, 22.577], [-3.81, 6.419, 22.613]]}, "structure_relaxed_in_r2scan": {"lattice_angstrom": [[3.145, 5.098, 0.0], [-9.436, 5.098, 0.0], [-6.291, 0.056, 39.968]], "species": ["Sn", "Sn", "Sn", "Sn", "Co", "Co", "Co", "Co", "Sn", "Sn", "Sn", "Co", "Sn", "Sn", "Sn", "N", "N", "Al", "Al", "N", "N", "Al", "Al", "N", "Ga", "N", "Ga", "Ga", "N", "N", "Ga", "N", "Al", "N", "N", "Al", "Al", "N", "Al", "N", "N", "N", "N", "Ga", "Ga", "Ga", "Ga", "Al", "N", "Al", "N", "Al", "N", "Al", "N", "Ga", "N", "Ga", "N", "Ga", "N", "Ga", "N", "Al", "N", "Al", "N", "Al", "N", "Al", "N", "Ga", "N", "Ga", "N", "Ga", "N", "Ga", "N", "Al", "N", "Al", "N", "Al", "N", "Al", "N", "Ga", "N", "Ga", "N", "Ga", "N", "Ga", "N", "Al", "N", "Al", "N", "Al", "N", "Al", "N", "Ga", "N", "Ga", "N", "Ga", "N", "Ga", "N", "Al", "N", "Al", "N", "Al", "N", "Al", "N", "Ga", "N", "Ga", "N", "Ga", "N", "Ga", "N", "Al", "Al", "Al", "Al", "N", "N", "N", "N", "N", "N", "N", "Ga", "Ga", "N", "Ga", "Ga", "Al", "Al", "Al", "N", "N", "Al", "N", "N", "N", "N", "Ga", "N", "N", "Ga", "Ga", "Ga", "Sn", "Sn", "Sn", "Sn", "Co", "Sn", "Sn", "Co", "Co", "Co", "Co", "Sn", "Sn", "Sn", "Sn", "Sn", "Sn", "Sn", "Sn", "Co", "Co", "Co", "Co", "Sn", "Sn", "Sn", "Sn", "Sn", "Sn", "Sn", "Sn", "Co", "Co", "Co", "Co", "Sn", "Sn", "Sn", "Sn"], "cartesian_positions_angstrom": [[-2.45, 3.399, -16.419], [-7.273, 5.856, -16.294], [-3.8, 6.278, -16.262], [0.935, 3.718, -15.806], [-6.235, 9.841, -15.289], [0.878, 6.24, -15.281], [-1.562, 7.44, -15.204], [-4.037, 8.592, -15.232], [-5.131, 4.764, -14.183], [-1.033, 5.229, -13.891], [-0.128, 1.714, -13.779], [-7.424, 5.588, -13.735], [-6.238, 7.897, -13.592], [-2.854, 2.926, -13.453], [-3.273, 7.192, -13.232], [0.002, 3.176, -11.34], [-6.268, 8.384, -11.413], [-6.354, 5.099, -11.394], [-9.372, 5.148, -11.298], [-3.136, 8.307, -11.327], [-3.138, 3.246, -11.333], [-0.039, 5.006, -11.279], [-3.171, 5.124, -11.231], [1.564, 5.682, -10.49], [-7.85, 7.672, -10.511], [-4.776, 5.698, -10.439], [-1.54, 2.546, -10.454], [-4.742, 7.67, -10.451], [-1.582, 5.694, -10.389], [-7.842, 5.711, -10.383], [-1.57, 7.652, -10.437], [1.589, 3.215, -8.65], [1.575, 5.102, -8.631], [-1.579, 3.202, -8.621], [-4.722, 8.313, -8.627], [-4.743, 5.111, -8.609], [-7.857, 5.112, -8.592], [-4.713, 3.218, -8.623], [-1.577, 5.093, -8.583], [-0.006, 0.588, -7.72], [0.005, 5.677, -7.718], [-3.158, 5.682, -7.715], [-6.293, 5.687, -7.695], [0.013, 2.553, -7.733], [-6.296, 7.651, -7.717], [-3.148, 7.646, -7.72], [-3.145, 2.544, -7.712], [-3.149, 5.106, -5.894], [-3.146, 3.212, -5.901], [0.003, 5.103, -5.896], [0.002, 3.209, -5.91], [-6.291, 5.105, -5.888], [-3.145, 8.308, -5.906], [-0.002, 0.012, -5.898], [-6.29, 8.313, -5.902], [-4.718, 2.55, -4.994], [-1.573, 5.681, -4.994], [-1.573, 2.55, -4.994], [1.573, 5.681, -4.994], [-4.718, 7.647, -4.994], [-4.718, 5.681, -4.994], [1.573, 2.55, -4.994], [-7.864, 5.681, -4.994], [-1.573, 5.109, -3.178], [-1.573, 3.217, -3.178], [1.573, 5.109, -3.178], [1.573, 3.217, -3.178], [-4.718, 5.109, -3.178], [-4.718, 3.217, -3.178], [-7.864, 5.109, -3.178], [-4.718, 8.314, -3.178], [-3.145, 2.55, -2.27], [0.0, 5.681, -2.27], [0.0, 2.55, -2.27], [0.0, 0.584, -2.27], [-3.145, 7.647, -2.27], [-3.145, 5.681, -2.27], [-6.291, 7.647, -2.27], [-6.291, 5.681, -2.27], [0.0, 5.109, -0.454], [0.0, 3.217, -0.454], [0.0, 0.012, -0.454], [-6.291, 8.314, -0.454], [-3.145, 5.109, -0.454], [-3.145, 3.217, -0.454], [-6.291, 5.109, -0.454], [-3.145, 8.314, -0.454], [-1.573, 2.55, 0.454], [1.573, 5.681, 0.454], [1.573, 2.55, 0.454], [-7.864, 5.681, 0.454], [-4.718, 2.55, 0.454], [-1.573, 5.681, 0.454], [-4.718, 7.647, 0.454], [-4.718, 5.681, 0.454], [1.573, 5.109, 2.27], [1.573, 3.217, 2.27], [-7.864, 5.109, 2.27], [-4.718, 8.314, 2.27], [-1.573, 5.109, 2.27], [-1.573, 3.217, 2.27], [-4.718, 5.109, 2.27], [-4.718, 3.217, 2.27], [0.0, 2.55, 3.178], [0.0, 0.584, 3.178], [-6.291, 7.647, 3.178], [-6.291, 5.681, 3.178], [-3.145, 2.55, 3.178], [0.0, 5.681, 3.178], [-3.145, 7.647, 3.178], [-3.145, 5.681, 3.178], [0.0, 0.012, 4.994], [-6.291, 8.314, 4.994], [-6.291, 5.109, 4.994], [-3.145, 8.314, 4.994], [0.0, 5.109, 4.994], [0.0, 3.217, 4.994], [-3.145, 5.109, 4.994], [-3.145, 3.217, 4.994], [1.57, 2.554, 5.904], [-7.864, 5.689, 5.89], [-4.715, 7.649, 5.906], [-4.717, 5.688, 5.898], [-1.573, 2.551, 5.893], [1.572, 5.687, 5.892], [-4.721, 2.558, 5.908], [-1.573, 5.694, 5.889], [-7.864, 5.117, 7.698], [1.568, 5.119, 7.704], [-1.577, 5.126, 7.7], [-4.71, 5.124, 7.718], [-1.577, 3.231, 7.699], [1.562, 3.223, 7.728], [-4.714, 8.318, 7.732], [-4.728, 3.23, 7.731], [0.0, 0.608, 8.589], [-0.006, 5.703, 8.594], [-6.299, 5.689, 8.594], [-6.293, 7.647, 8.614], [-3.14, 2.568, 8.61], [-3.131, 5.707, 8.613], [-0.028, 2.567, 8.626], [-3.144, 7.657, 8.661], [-6.294, 10.23, 10.388], [-0.027, 5.152, 10.404], [-6.263, 5.121, 10.411], [-3.118, 3.267, 10.401], [-6.292, 8.345, 10.432], [-3.136, 5.155, 10.455], [-0.075, 3.252, 10.456], [-3.163, 8.33, 10.531], [-7.861, 5.761, 11.236], [1.576, 5.718, 11.231], [1.533, 2.617, 11.287], [-1.553, 5.799, 11.321], [-4.72, 5.685, 11.238], [-4.647, 2.64, 11.374], [-4.754, 7.567, 11.377], [-1.639, 2.584, 11.469], [1.444, 4.691, 13.172], [-7.603, 5.402, 13.344], [-1.525, 5.371, 13.517], [-4.837, 4.322, 13.729], [-2.712, 3.052, 13.691], [-5.793, 7.733, 13.936], [-0.398, 2.252, 14.156], [0.686, 6.075, 15.193], [-6.273, 10.031, 15.124], [-1.511, 7.327, 15.223], [-3.842, 8.809, 15.243], [-3.758, 6.3, 15.802], [-2.547, 3.339, 16.238], [0.93, 3.778, 16.219], [-7.154, 6.003, 16.325], [-5.358, 3.791, 17.252], [-0.65, 1.227, 17.282], [-5.564, 8.465, 17.244], [-0.985, 5.875, 17.255], [-7.846, 7.465, 18.332], [-3.209, 4.861, 18.241], [-5.507, 6.14, 18.455], [-0.843, 3.551, 18.38], [1.387, 4.677, 19.421], [-3.289, 7.199, 19.363], [-7.735, 5.11, 19.439], [-3.076, 2.504, 19.414], [-6.163, 7.659, 20.473], [-1.499, 5.047, 20.495], [-0.184, 2.131, 20.493], [-4.864, 4.656, 20.552], [0.736, 6.107, 21.544], [-3.933, 8.695, 21.473], [-6.282, 10.02, 21.564], [-1.633, 7.402, 21.618], [-2.574, 3.334, 22.661], [-7.144, 5.918, 22.685], [0.905, 3.788, 22.634], [-3.78, 6.349, 22.658]]}}], "run_times": ["structure search with the learned potential PET-MAD, 6 runs (96 to 198 atoms): 411 to 869 s each on 16 vCPUs (AMD EPYC, Intel Xeon).", "r²SCAN relaxation in our DFT code, 4 runs (144 to 198 atoms): 221 to 439 s each on 16 vCPUs (AMD EPYC, Intel Xeon).", "r²SCAN single point in our DFT code (150 atoms): 1,271 s on 16 vCPUs (AMD EPYC).", "r²SCAN single point in our DFT code, 3 runs (144 to 198 atoms): 229 to 450 s each on 16 vCPUs (AMD EPYC)."]}